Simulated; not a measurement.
{"formula": "Pt2Si", "space_group": "I4/mmm", "property": "relaxed structure and ground state", "method": {"name": "PBE", "program": "dft", "in_general": "The crystal is relaxed with density functional theory in a plane-wave PAW code, using PBE, a GGA functional, with spin. DFT starts from a learned potential's guess (PET-MAD or PET-OMat) where that lies near the starting structure, and from the starting structure too where the guess goes far. A few collinear magnetic orders are tried wherever a moment survives, and the relaxation keeps the starting symmetry unless such an order lowers it. All this is at 0 K, for perfectly ordered crystals, without zero-point energy, spin–orbit coupling, a Hubbard U or long-range dispersion forces."}, "structure": {"cell": {"a": 3.972, "c": 6.009}, "sites": [["Pt", "4d", 0, 0.5, 0.25], ["Si", "2a", 0, 0, 0]], "relaxed_in": "PBE", "starting_structure": "a measured one from the Crystallography Open Database", "before_relaxation": {"space_group": "I4/mmm", "cell": {"a": 3.948, "c": 5.963}, "sites": [["Pt", "4d", 0, 0.5, 0.25], ["Si", "2a", 0, 0, 0]]}}, "values": {"volume_Å3_per_atom": 15.8, "density_g_per_cm3": 14.66, "formation_energy_eV_per_atom": -0.717, "band_gap_eV": 0.0, "magnetic_order": "none"}, "measured": ["Measured at an unlisted temperature: a = 3.948 Å and c = 5.963 Å (Zeitschrift für Metallkunde 69, 524, 1978; COD 1539010). The relaxed volume is 2.0% larger."], "notes_on_the_results": {"notes": ["Relaxed Pt₂Si: space group I4/mmm, 3 atoms in the primitive cell, 15.80 Å³ per atom, 14.66 g/cm³", "Neighbours: Pt has 4 Si at 2.49 Å and 6 Pt (4 at 2.81 and 2 at 3.00 Å). Si has 8 Pt at 2.49 Å [cube]. The shortest Si–Si distance is 3.97 Å.", "Formation energy: −0.717 eV per atom, from fcc Pt (space group Fm-3m) and Si (space group Fd-3m).", "Magnetism: no moments. No lower state came from starting with parallel spins.", "Band gap (PBE): none, so it is a metal. The density of states at the Fermi level, averaged over about 0.1 eV, is 0.25 per eV per atom."]}, "run_times": {"this_calculation": ["PBE single point, 4 runs (3 atoms): from 3 s (200 k-points, spin-polarised) to 8 s (9×9×9 k-mesh, light settings) on 4 vCPUs, summing to 17 s.", "PBE relaxation, 2 runs (3 atoms, 7 steps): 4 s (800 k-points) and 11 s (17×17×17 k-mesh) on 4 vCPUs (AMD EPYC).", "PBE single point with band energies (3 atoms, 10×10×10 k-mesh, bands at 424 k-points): 4 s on 4 vCPUs (AMD EPYC).", "Together these used 2.4 vCPU-minutes."]}}